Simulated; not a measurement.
{"formula": "Zr4IrZn", "space_group": "I422", "property": "orbital make-up of the electronic states", "method": {"name": "r²SCAN, with Löwdin's projections of the states", "program": "our DFT code", "known_error": "In our tests on 61 crystals, our DFT code and VASP agreed within 0.05 eV on a centre and 1 point on a share nine times in ten, but another choice of orbitals often changes a share by 10 to 60% of itself, and typically moves a centre by 0.1 eV, or by 0.3 for an early metal's d and 0.7 for a metal's p."}, "notes": ["Our DFT code projects the states on free atoms' orbitals, made orthogonal by Löwdin's method, and our own script averages over energy, so counts and shares are approximate.", "A shell's centre is the mean energy of the middle 80% of its filled states, over all its element's atoms, and its marks are the means around their 10% and 90% points. Its count includes its share of the bonds, so a formally empty shell has one too.", "In our tests against measurement (in arXiv:1505.05245 and arXiv:2007.11150), r²SCAN put the d states of Zn and Cd 1.6 to 3.2 eV too high.", "Energies are from the Fermi level, and states are counted down to −12 eV, or −17 for Zr 4d and Zn 3d. A shell may have gaps between its marks, so its centre is a mean and needn't be a level. Weight in a distant band can pull a mark far out, and the centre too.", "Densities of states are of both spins, and are converged to about 5%, except beside narrow peaks and in dips. Those at the Fermi level are averaged over about 0.1 eV, so beside a steep edge they take in its tail.", "The rest of the states lies in shells that aren't named, such as most elements' outer s, or in no orbital, as between the atoms. Most metals' empty p shells aren't projected on, so their neighbours' counts and shares take in part of that weight.", "These states are calculated without spin–orbit coupling, which would split Ir 5d."], "structure": {"cell": {"a": 6.682, "c": 5.338}, "sites": [["Zr", "8j", 0.3393, 0.8393, 0.25], ["Ir", "2a", 0, 0, 0], ["Zn", "2b", 0, 0, 0.5]], "relaxed_in": "r²SCAN", "starting_structure": "a calculated one from the Alexandria database"}, "values": {"filled_shells": {"Zr 4d": {"electrons_per_atom": 3.1, "centre_eV": -1.45, "lower_mark_eV": -4.1, "upper_mark_eV": -0.2}, "Ir 5d": {"electrons_per_atom": 8.0, "centre_eV": -3.25, "lower_mark_eV": -4.1, "upper_mark_eV": -1.7}, "Zn 3d": {"electrons_per_atom": 9.9, "centre_eV": -7.36, "lower_mark_eV": -7.5, "upper_mark_eV": -7.2}}, "states_at_the_fermi_level_per_eV_per_atom": 0.95, "mean_states_per_eV_per_atom_in_ranges_from_the_fermi_level": {"−1.5 to 0 eV": 1.09, "−0.3 to 0 eV": 1.3, "0 to 0.3 eV": 0.79, "0 to 1.5 eV": 0.84}, "shares_at_the_fermi_level_percent": {"Zr 4d": 76, "Ir 5d": 6, "the rest": 18}, "states_at_the_fermi_level_per_eV_per_atom_of_its_element": {"Zr 4d": 1.08, "Ir 5d": 0.32, "Zn 3d": 0.025}}, "ground_state": {"method": "r²SCAN", "program": "our DFT code", "energy_above_hull_meV_per_atom": 44, "magnetic_order": "none"}, "notes_on_the_results": {"notes": ["Within 1.5 eV of the Fermi level the density of states, per eV and atom and averaged over about 0.1 eV, is highest (1.71) at −0.50 eV. It stays above half of that from −0.97 to +0.03 eV. Within 1.5 eV of the Fermi level it is lowest (0.48) at −1.30 eV."]}, "run_times": {"this_property": ["Our DFT code, r²SCAN single point with density of states (6 atoms, 9×9×9 k-mesh, 16×16×16 k-mesh for the density of states): 26 s on 16 vCPUs (AMD EPYC)."]}}